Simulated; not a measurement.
{"formula": "Mn2Pt5Sn", "space_group": "Pbam", "property": "orbital make-up of the electronic states", "method": {"name": "r²SCAN, with Löwdin's projections of the states", "program": "our DFT code", "known_error": "In our tests on 61 crystals, our DFT code and VASP agreed within 0.05 eV on a centre and 1 point on a share nine times in ten, but another choice of orbitals often changes a share by 10 to 60% of itself, and typically moves a centre by 0.1 eV, or by 0.3 for an early metal's d and 0.7 for a metal's p."}, "notes": ["Our DFT code projects the states on free atoms' orbitals, made orthogonal by Löwdin's method, and our own script averages over energy, so counts and shares are approximate.", "A shell's centre is the mean energy of the middle 80% of its filled states, over all its element's atoms, and its marks are the means around their 10% and 90% points. Its count includes its share of the bonds, so a formally empty shell has one too.", "Energies are from the Fermi level, and states are counted down to −12 eV, or −17 for Sn 5s and Sn 5p. A shell may have gaps between its marks, so its centre is a mean and needn't be a level. Weight in a distant band can pull a mark far out, and the centre too.", "Densities of states are of both spins, and are converged to about 5%, except beside narrow peaks and in dips. Those at the Fermi level are averaged over about 0.1 eV, so beside a steep edge they take in its tail.", "The rest of the states lies in shells that aren't named, such as most elements' outer s, or in no orbital, as between the atoms. Most metals' empty p shells aren't projected on, so their neighbours' counts and shares take in part of that weight.", "These states are calculated without spin–orbit coupling, which would split Pt 5d and Sn 5p.", "The remaining notes are on the crystal's structure and ground state.", "A non-collinear magnetic order, of which none was calculated, may be lower.", "r²SCAN can give a metal moments that are too large, or that the real one lacks, and can choose the wrong order."], "structure": {"cell": {"a": 5.59, "b": 11.059, "c": 4.056}, "sites": [["Mn", "4g", 0.2041, 0.1375, 0], ["Pt", "2b", 0, 0, 0.5], ["Pt", "4g", 0.2231, 0.3821, 0], ["Pt", "4h", 0.0381, 0.7467, 0.5], ["Sn", "2d", 0, 0.5, 0.5]], "relaxed_in": "r²SCAN", "starting_structure": "a calculated one from the Alexandria database"}, "values": {"filled_shells": {"Mn 3d": {"electrons_per_atom": 5.5, "centre_eV": -3.17, "lower_mark_eV": -5.3, "upper_mark_eV": -1.3}, "Pt 5d": {"electrons_per_atom": 9.1, "centre_eV": -3.59, "lower_mark_eV": -5.9, "upper_mark_eV": -1.3}, "Sn 5s": {"electrons_per_atom": 1.4, "centre_eV": -9.0, "lower_mark_eV": -10.7, "upper_mark_eV": -2.9}, "Sn 5p": {"electrons_per_atom": 2.9, "centre_eV": -4.89, "lower_mark_eV": -7.5, "upper_mark_eV": -1.2}}, "states_at_the_fermi_level_per_eV_per_atom": 0.16, "mean_states_per_eV_per_atom_in_ranges_from_the_fermi_level": {"−1.5 to 0 eV": 0.67, "−0.3 to 0 eV": 0.18, "0 to 0.3 eV": 0.17, "0 to 1.5 eV": 0.41}, "shares_at_the_fermi_level_percent": {"Pt 5d": 45, "Sn 5p": 14, "Mn 3d": 12, "Sn 5s": 2, "the rest": 27}, "states_at_the_fermi_level_per_eV_per_atom_of_its_element": {"Mn 3d": 0.08, "Pt 5d": 0.12, "Sn 5s": 0.027, "Sn 5p": 0.18}}, "ground_state": {"method": "r²SCAN", "program": "our DFT code", "energy_above_hull_meV_per_atom": 9, "magnetic_order": "antiferromagnetic"}, "notes_on_the_results": {"notes": ["Within 1.5 eV of the Fermi level the density of states, per eV and atom and averaged over about 0.1 eV, is highest (1.31) at the lower end of that range. Within 1.5 eV of the Fermi level it is lowest (0.16) at +0.05 eV."]}, "run_times": {"this_property": ["Our DFT code, r²SCAN single point with density of states (32 atoms, 144 k-points, 672-point k-mesh for the density of states, spin-polarised): 3.8 min on 16 vCPUs (AMD EPYC)."]}}